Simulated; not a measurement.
{"formula": "Ba2FeV2O8(OH)", "space_group": "P2_1/m", "property": "relaxed structure and formation energy", "method": {"name": "r²SCAN+U (U = 2.5 eV on Fe and 1 eV on V)", "program": "dft", "known_error": "On oxides and halides with a U in our tests, it missed measured formation enthalpies by 0.03 eV per atom and volumes by 1% on average. Its competing phases and elements may have used any of our builds. Put on one zero, their energies agreed within 0.13 meV per atom in nine of ten, but about one magnetic run in fifty ended in another state."}, "notes": ["A learned potential took the relaxation's first steps, and DFT finished it. No distortion of lower symmetry was looked for, except any that an order of spins or orbitals brings, so the crystal may be unstable against one.", "The hull is built from a list of measured and predicted phases of these elements, in the same method. Most of those were relaxed by a learned potential and then loosely by DFT, which in a few left the potential's cell as it was.", "The energies of the metals with a U, and of O₂, F₂ and Cl₂, each have a shift that is fitted to measured formation enthalpies.", "A label such as Ba1 counts that element's sites, in the structure's order.", "The formation energy is relative to bcc Ba, Fe's fitted energy, V's fitted energy, O₂'s fitted energy and H₂ molecules.", "Our list of phases has no other structure of this formula, so none was compared.", "In our tests on oxides, the gap in r²SCAN with a U missed measured ones by 0.5 eV on average, and was about as often too wide as too narrow.", "r²SCAN+U can choose the wrong magnetic order, or give one to a crystal that really has none."], "structure": {"cell": {"a": 7.876, "b": 6.173, "c": 9.205, "beta": 113.13}, "sites": [["Ba", "2e", 0.2622, 0.25, 0.7533], ["Ba", "2e", 0.6783, 0.25, 0.589], ["Fe", "2a", 0, 0, 0], ["V", "2e", 0.0473, 0.25, 0.3345], ["V", "2e", 0.4369, 0.25, 0.1719], ["O", "2e", 0.1915, 0.25, 0.0479], ["O", "2e", 0.2703, 0.25, 0.4579], ["O", "2e", 0.5519, 0.25, 0.0521], ["O", "2e", 0.8225, 0.25, 0.9312], ["O", "2e", 0.9232, 0.25, 0.4461], ["O", "4f", 0.0053, 0.0144, 0.2191], ["O", "4f", 0.4986, 0.031, 0.2912], ["H", "2e", 0.7283, 0.25, 0.9767]], "relaxed_in": "r²SCAN+U (U = 2.5 eV on Fe and 1 eV on V)", "before_relaxation": {"source": "a measured one from the Crystallography Open Database", "space_group": "P2_1/m", "cell": {"a": 7.875, "b": 6.142, "c": 9.205, "beta": 113.19}, "sites": [["Ba", "2e", 0.262, 0.25, 0.7558], ["Ba", "2e", 0.6811, 0.25, 0.5911], ["Fe", "2a", 0, 0, 0], ["V", "2e", 0.0466, 0.25, 0.3342], ["V", "2e", 0.4377, 0.25, 0.1741], ["O", "2e", 0.1913, 0.25, 0.0483], ["O", "2e", 0.2691, 0.25, 0.4584], ["O", "2e", 0.5531, 0.25, 0.056], ["O", "2e", 0.822, 0.25, 0.9295], ["O", "2e", 0.9227, 0.25, 0.4451], ["O", "4f", 0.0051, 0.0126, 0.2196], ["O", "4f", 0.4992, 0.0304, 0.2929], ["H", "2e", 0.747, 0.25, 0.98]]}}, "values": {"formation_energy_eV_per_atom": -2.584, "energy_above_hull_meV_per_atom": 0, "band_gap_eV": 2.9, "gap_is_direct": false, "least_direct_gap_eV": 2.91, "density_g_per_cm3": 4.66, "volume_Å3_per_atom": 13.72, "magnetic_order": "antiferromagnetic", "kind_of_order_is_decided_in_this_method": true, "net_moment_μB_per_formula_unit": 0.0, "dimensions_of_bonding": 3, "is_polar": false, "nearest_neighbours_Å": {"O–H": 0.98, "V–O": 1.67, "Fe–O": 2.0, "Ba–O": 2.71}, "neighbours": {"Ba1": "8 O at 2.71 to 3.03 Å [4 more O at 3.58 to 3.60 Å]", "Ba2": "11 O at 2.72 to 3.16 Å", "Fe": "6 O (2 at 2.00, 2 at 2.01 and 2 at 2.08 Å) [FeO₆ octahedron, angles 82 to 98°]", "V1 and V2": "4 O at 1.67 to 1.82 Å [VO₄ tetrahedron]", "O1": "1 V at 1.82 Å, 2 Fe at 2.08 Å and 1 Ba at 2.98 Å", "O2": "1 V at 1.68 Å and 4 Ba (1 at 2.75, 1 at 2.96 and 2 at 3.16 Å)", "O3": "1 V at 1.68 Å and 1 Ba at 2.80 Å", "O4": "1 H at 0.98 Å, 2 Fe at 2.01 Å (Fe–O–Fe 100°) and 1 Ba at 2.90 Å", "O5": "1 V at 1.67 Å and 2 Ba at 2.73 and 3.03 Å", "O6": "1 V at 1.75 Å, 1 Fe at 2.00 Å (V–O–Fe 125°) and 2 Ba at 2.75 and 2.92 Å", "O7": "1 V at 1.69 Å and 3 Ba (1 at 2.71, 1 at 2.72 and 1 at 2.88 Å)", "H": "1 O at 0.98 Å, facing 1 O at 1.78 Å (O–H···O 178°)"}, "shortest_distances_of_other_pairs_Å": {"Fe–Fe": 3.09, "Fe–V": 3.33, "Ba–V": 3.55, "V–V": 3.91, "Ba–Fe": 3.94}, "lowest_mixture_of_other_formulas": [{"formula": "Ba2V2O7", "space_group": "P-1", "share_of_atoms": 0.733, "formation_energy_eV_per_atom": -2.956, "structure_is_from": "the Materials Project"}, {"formula": "FeO(OH)", "space_group": "Pnma", "share_of_atoms": 0.267, "formation_energy_eV_per_atom": -1.488, "structure_is_from": "the Materials Project"}], "energy_above_that_mixture_meV_per_atom": -19}, "measured": ["Measured at an unlisted temperature: a = 7.875 Å, b = 6.142 Å, c = 9.205 Å and β = 113.19° (Sanjeewa et al., Inorganic Chemistry, 2015; COD 4343623). The relaxed volume is 0.6% larger. In the measured cell, the relaxed fractional coordinates put every atom but H within 0.04 Å of its measured place, and every H within 0.14 Å. A measured place of H is often rough, above all where it was found with X-rays, which hardly see H and put it too near the atom that it is bonded to.", "Measured: volume 13.64 Å³/atom (293 K, diffraction)."], "notes_on_the_results": {"notes": ["Through its 8 O, Ba1 shares faces with 2 Ba, edges with 2 Ba, 2 Fe and 2 V, and corners with 4 V. Through its 11 O, Ba2 shares faces with 4 Ba, edges with 2 Ba, 2 Fe and 3 V, and corners with 2 Ba and 4 V. Through its 6 O, Fe shares edges with 4 Ba and 2 Fe, and corners with 4 V. Through its 4 O, V1 shares edges with 3 Ba, and corners with 4 Ba and 2 Fe. Through its 4 O, V2 shares edges with 2 Ba, and corners with 4 Ba and 2 Fe.", "The relaxed crystal is itself among the listed phases, one from the Materials Project, and the Materials Project or the COD lists a sample in its space group.", "Occupations of the d shells' natural orbitals, out of 1 for each spin, with U = 2.5 eV on Fe and 1 eV on V: Fe, majority 1.00 × 3, 0.99 × 2 and minority 0.27, 0.24, 0.09 × 2, 0.06; V1, 0.37, 0.35, 0.34, 0.30, 0.28 in both spins; V2, 0.37, 0.36, 0.33, 0.30, 0.29 in both spins.", "The band gap is indirect, from the zone-boundary point k = (0, 0.5, 0.5) to the zone-boundary point k = (0.5, 0, −0.5). The least direct gap lies at the zone-boundary point k = (0.5, 0, −0.5). Here k is in the reciprocal axes of the conventional cell."]}, "run_times": {"relaxation_and_ground_state": ["The learned potential PET-OMat, first guess at the structure, which DFT may not use (30 atoms): 12 s on 4 vCPUs (AMD EPYC).", "r²SCAN+U single point, 18 runs (spin-polarised): from 10 s (30 atoms, 24 k-points, light settings) to 48 s (30 atoms, 100 k-points) on 16 vCPUs (AMD EPYC), summing to 6.7 min.", "r²SCAN+U single point (30 atoms, 24 k-points, light settings): 17 s on 4 vCPUs (AMD EPYC).", "r²SCAN+U relaxation, 2 runs (30 atoms, 24 k-points, spin-polarised, 6 steps): 23 to 28 s each on 16 vCPUs (AMD EPYC).", "r²SCAN+U single point with band energies, 2 runs (30 atoms, 100 k-points, spin-polarised): 63 s (bands at 88 k-points) and 69 s (bands at 111 k-points) on 16 vCPUs (AMD EPYC).", "Together these used 2.6 vCPU-hours."]}}